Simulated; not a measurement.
{"fragment": "SiH3SiH2", "formula": "Si2H5", "face": "C49-TiSi₂(021)", "about": "Part of a network of reactions for the thermal atomic layer deposition of TiSi2 on itself. The slab was cut from the crystal at rev-vdW-DF2's lattice (a = 3.537, b = 13.585, c = 3.572 Å), and is 8.6 Å thick, with its lowest 56% of atoms held and Si outermost. In rev-vdW-DF2 it had the lowest surface energy, by only 0.1%, of 34 endings of 9 low-index faces that aren't polar, each in its smallest cell, at chemical potentials midway between those of the film's equilibria with its two neighbouring solids. In rev-vdW-DF2's tests of this slab with Cl, CO and an adatom, a finer k-mesh than the energies' moved an energy of adsorption by up to 0.010 eV (0.7%), a wider cell (where the site was the same) by 0.01 eV (0.8%), and more held layers by 0.04 eV (3.3%), where the percentages are of those energies' mean size. By rev-vdW-DF2's static energies this ending would take up more Si even at the film's Si-poor limit, so a lone fragment here binds to a face that would probably be partly covered. The solid TiSi2 of a cycle's reactions is the usual form, against which this one's static energy is -0.015 eV an atom in rev-vdW-DF2. The film is taken to be this form of the crystal, though it may grow in another, or be amorphous.", "method": "Plane-wave PAW DFT. rev-vdW-DF2 made the structures and vibrations, from starts that learned potentials proposed, and r²SCAN+rVV10, optB88-vdW and RPBE are single points on those structures. optB88-vdW is close kin to rev-vdW-DF2, so their agreement shows little, and RPBE has no dispersion, so it binds large fragments too weakly. A star marks what is adsorbed. Each fragment is alone in its cell on a clean face, where a film that grows is crowded and rough. Energies are electronic, with no zero-point energy unless they say so. The slab is Ti30Si60, with its lowest 50 atoms held, in a cell of 1.36 nm² by 25 Å, with a dipole correction. Its k-mesh is 2×2 shifted for structures and 3×3 for energies, which are extrapolated from a Gaussian smearing of 0.2 eV. Each energy had a search for lower electronic states. rev-vdW-DF2's also tested for a magnet, and the other methods have spin only where it found one. Free molecules and solids were relaxed in rev-vdW-DF2 too, in cells and meshes of their own, and each method has one cutoff for them and the slab. Atoms count as bonded within 1.22 times the sum of their covalent radii plus 0.1 Å, and hollows of different stacking aren't told apart. Wavenumbers are with the slab held still, so by the reduced mass the stretch of a bond to one of its atoms is too low, by up to about half where that atom is much the lighter.", "search": "The learned potential PET-MAD relaxed 40 starts, which were made by docking it at random sites. It then tried 16 changes to the lowest. Another learned potential relaxed 96 more starts. DFT relaxed 5 of the proposed structures.", "known_errors": ["Against 9 binding energies of H, O and small molecules on Ru, Rh and Ir, derived from measurements, the mean absolute error was 0.33 eV (29% of the mean size) in rev-vdW-DF2, 0.49 (43%) in r²SCAN+rVV10, 0.33 (29%) in optB88-vdW and 0.29 (25%) in RPBE. In rev-vdW-DF2, all of them were too strong. RPBE's error is mostly that of NH₃ and two alkanes, which it binds too weakly or not at all. In rev-vdW-DF2, 7 differences between them of over 0.2 eV (0.61 on average) were 25% off, and 100% had the right sign. So rev-vdW-DF2 missed our pass mark (0.2 eV and 25%, with differences under 50% off and 85% right in sign). Trends between faces are barely tested. No measured case had a halogen, a precursor or a large ligand, or was on Mo or a compound.", "A random 75 early fragments were searched again, about three times as hard and from another seed. In rev-vdW-DF2 that found a state over 0.1 eV lower (3% of a mean formation energy) in 6 of them, by at most 0.8 eV. The larger ones among them had had about 50 to 65 starts on PET-MAD, where later ones have 112."], "first_starts_that_became_something_else_on_PET-MAD": {"SiH3SiH* + H*": 5}, "formation_energy_eV": {"reaction": "2 SiH4(g) → SiH3SiH2* + 1.5 H2(g)", "rev-vdW-DF2": -1.06, "r²SCAN+rVV10": -1.09, "optB88-vdW": -0.89, "RPBE": -0.12, "range": "0.97 eV, 123% of their mean size (0.20 eV without RPBE)", "signs": "agree"}, "in_rev-vdW-DF2": {"bonded": "Si to 1 Si and 1 Ti; H to 1 Ti (×2); Si to 1 Ti", "bonds_to_the_slab_Å": {"Si1–Si(s)": [2.3], "Si1–Ti(s)": [2.83], "H2–Ti(s)": [1.96], "Si4–Ti(s)": [2.88], "H5–Ti(s)": [1.88]}, "own_bonds_Å": {"Si1–H2": 1.58, "Si1–H3": 1.5, "Si1–Si4": 2.37, "Si4–H5": 1.61, "Si4–H6": 1.5, "Si4–H7": 1.52}, "bader_charge_e": -0.32, "bader_charges_e": {"Si1": 1.08, "H2": -0.65, "H3": -0.61, "Si4": 1.77, "H5": -0.64, "H6": -0.64, "H7": -0.63}, "work_function_eV": {"clean": 4.95, "with_it": 4.75}, "d_band_centre_of_the_bonded_atoms_when_clean_eV": 1.01, "largest_move_of_a_slab_atom_Å": 0.25, "wavenumbers_cm-1": "96 119 139 186 282 407 410 463 495 564 626 664 734 873 1108 1158 1533 1649 2004 2100 2115", "poses_and_their_eV_above_it_on_the_structures_mesh": [["Si to 1 Si and 1 Ti; H to 1 Ti (×2); Si to 1 Ti", 0.0], ["Si to 1 Si and 1 Ti; H to 1 Ti", 0.02]], "structure_Å": "Si1 0.00 0.00 1.39; H2 1.38 0.63 0.96; H3 0.45 -0.69 2.64; Si4 -1.27 1.96 1.75; H5 -1.56 3.30 0.89; H6 -2.53 1.76 2.54; H7 -0.29 2.68 2.66; Ti(s) 1.34 0.73 -0.99; Si(s) -0.53 -1.38 -0.38; Ti(s) -1.35 2.98 -0.94"}, "run_times": ["a search for a fragment's poses with the learned potential PET-MAD (97 atoms): 199 s on 16 vCPUs (AMD EPYC).", "relaxations with a learned potential, and not DFT (97 atoms): 5 s on one shared H100.", "rev-vdW-DF2 relaxation of a slab, 6 runs (90 to 97 atoms): 52 to 302 s each on 16 vCPUs (AMD EPYC, Intel Xeon).", "rev-vdW-DF2 single point on a slab, with a search for lower electronic states, 4 runs (90 to 97 atoms): 31 to 283 s each on 16 vCPUs (AMD EPYC, Intel Xeon).", "r²SCAN+rVV10 single point on a slab, with a search for lower electronic states, 2 runs (90 to 97 atoms): 119 to 328 s each on 16 vCPUs (AMD EPYC, Intel Xeon).", "optB88-vdW single point on a slab, with a search for lower electronic states, 2 runs (90 to 97 atoms): 33 to 59 s each on 16 vCPUs (AMD EPYC).", "RPBE single point on a slab, with a search for lower electronic states, 2 runs (90 to 97 atoms): 32 to 44 s each on 16 vCPUs (AMD EPYC).", "rev-vdW-DF2 force constants of an adsorbate by finite differences in the DFT code, 2 runs (97 atoms): 277 to 410 s each on 16 vCPUs (AMD EPYC, Intel Xeon)."]}